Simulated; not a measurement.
{"formula": "La2Zr2O7", "space_group": "C2/m", "property": "elastic stiffness", "method": {"name": "r²SCAN, from the stresses under strains of about 1% with the atoms relaxed, at 0 K", "program": "dft", "known_error": "In our tests of r²SCAN on semiconductors and insulators without moments, the bulk modulus was typically 6% from the measured one (167 crystals), and the shear modulus 4%, mostly too high (57)."}, "notes": ["The constants are the independent ones, in Voigt's notation, with x along a and y in the plane of a and b.", "The first three moduli are a polycrystal's, as Hill's means of Reuss's and Voigt's bounds, and they give the sound speeds and the Debye temperature. The hydrostatic bulk modulus is a single crystal's, in the limit of zero pressure. The minimum conductivity is Cahill's estimate of what vibrations alone would carry in the same solid fully disordered, at high temperature, and isn't the crystal's.", "An elastically stable crystal can still have unstable vibrations.", "The remaining notes are on the crystal's structure and ground state.", "The gap in r²SCAN is typically 20 to 30% too narrow, by our tests."], "caution": "Some of these results are doubtful; see the notes after them.", "structure": {"cell": {"a": 7.189, "b": 10.04, "c": 5.651, "beta": 100.51}, "sites": [["La", "4g", 0, 0.3072, 0], ["Zr", "4i", 0.2531, 0, 0.4023], ["O", "2c", 0, 0, 0.5], ["O", "4i", 0.4412, 0, 0.7195], ["O", "8j", 0.2327, 0.1642, 0.2057]], "relaxed_in": "r²SCAN", "starting_structure": "a calculated one from the Alexandria database"}, "values": {"bulk_modulus_GPa": 98.5, "shear_modulus_GPa": 22.3, "young_modulus_GPa": 62.1, "poisson_ratio": 0.39, "elastically_stable": true, "elastic_constants_GPa": {"C11": 223, "C12": 96.2, "C13": 92.9, "C22": 113, "C23": 77.4, "C33": 130, "C44": 24.8, "C55": 37.7, "C66": 25.1, "C15": -15.1, "C25": 27.3, "C35": 3.2, "C46": 19.4}, "density_g_per_cm3": 4.74, "hydrostatic_bulk_modulus_GPa": 86.1, "bulk_modulus_bounds_GPa": [86.1, 111], "shear_modulus_bounds_GPa": [13.8, 30.8], "universal_anisotropy_index": 6.5, "bulk_over_shear_modulus": 4.42, "young_moduli_along_x_y_z_GPa": [92.4, 30.9, 68.0], "linear_compressibilities_along_x_y_z_per_TPa": [-1.87, 10.4, 3.03], "longitudinal_sound_speed_km_per_s": 5.2, "transverse_sound_speed_km_per_s": 2.17, "mean_sound_speed_km_per_s": 2.45, "debye_temperature_K": 277, "minimum_lattice_thermal_conductivity_W_per_m_K": 0.77}, "measured": ["Measured on La2Zr2O7 (Fd-3m): Poisson's ratio 0.28.", "Measured on La2Zr2O7 (pyrochlore, Fd-3m): Poisson's ratio 0.268 (298 K, ultrasonic pulse-echo).", "Measured on La2Zr2O7 (Fd-3m): Young's modulus 239 GPa (powder).", "Measured on La2Zr2O7 (Fd-3m): Young's modulus 204.6 GPa (polycrystal, 98.75% dense, ultrasonic reflection).", "Measured on La2Zr2O7 (Fd-3m): Young's modulus 236.2 GPa (polycrystal, 95.5% dense, pulse-echo).", "Measured on La2Zr2O7 (pyrochlore, Fd-3m): bulk modulus 171 GPa (298 K, value for fully dense material, ultrasonic pulse-echo).", "Measured on La2Zr2O7 (Fd-3m): bulk modulus 168 GPa (powder, synchrotron XRD in a diamond anvil cell).", "Measured on La2Zr2O7 (pyrochlore, Fd-3m): density 6.05 g/cm³ (ceramic, theoretical X-ray density, XRD lattice constant).", "Measured on La2Zr2O7 (pyrochlore, Fd-3m): density 6.07 g/cm³ (single crystal, X-ray density, X-ray diffraction).", "Measured on La2Zr2O7 (Fd-3m): longitudinal speed of sound 6.371 km/s (polycrystal, 98.75% dense, ultrasonic reflection).", "Measured on La2Zr2O7 (Fd-3m): mean speed of sound 4.126 km/s (polycrystal, 98.75% dense, ultrasonic reflection).", "Measured on La2Zr2O7 (pyrochlore, Fd-3m): shear modulus 94.2 GPa (ceramic, 298 K, fully dense value, ultrasonic pulse-echo).", "Measured on La2Zr2O7 (Fd-3m): transverse speed of sound 3.72 km/s (polycrystal, 98.75% dense, ultrasonic reflection)."], "ground_state": {"method": "r²SCAN", "program": "dft", "energy_above_hull_meV_per_atom": 156, "magnetic_order": "none"}, "notes_on_the_results": {"notes": ["The crystal is so anisotropic that its polycrystal's shear modulus, and what follows from that, is only a rough guide.", "The remaining notes are on the crystal's structure and ground state.", "The crystal lies 156 meV per atom above another structure of this formula, a measured one (COD 2002248) in space group Fd-3m."]}, "run_times": {"this_property": ["r²SCAN relaxation in a fixed cell for the elastic constants, 9 runs (11 atoms, 80 k-points): from 8 s to 13 s (both of those: 5 steps) on 16 vCPUs (AMD EPYC), summing to 94 s."]}}